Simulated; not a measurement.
{"formula": "V4Mn3Ni", "space_group": "Pmmm", "property": "magnetic ground state among collinear orders", "method": {"name": "r²SCAN", "program": "dft", "known_error": "On metals of V to Ni other than oxides and halides in our tests, it told rightly whether a magnet has a net moment or is an antiferromagnet in 82 of 96, made strong magnets' net moments 14% too large on average, and gave moments to 13 of 22 that have no magnetic order. Its competing phases and elements may have used any of our builds. Put on one zero, their energies agreed within 0.13 meV per atom in nine of ten, but about one magnetic run in fifty ended in another state."}, "notes": ["The moments are spins alone, and a site's is that within a sphere whose radius is about 0.4 of its atom's shortest bond.", "A label such as V1 counts that element's sites, in the structure's order.", "Moments that are too large can reverse the polarisation's sign, as they do in iron.", "In our tests r²SCAN made most magnetic metals' net moments too large, a few by over half. A weak moment can be several times too large, and even a large one may not be real.", "r²SCAN's large moments on V made several metals' volumes over 5% too large in our tests."], "caution": "Some of these results are doubtful; see the notes after them.", "structure": {"cell": {"a": 2.997, "b": 4.164, "c": 8.325}, "sites": [["V", "1a", 0, 0, 0], ["V", "1c", 0, 0, 0.5], ["V", "2r", 0, 0.5, 0.2545], ["Mn", "1f", 0.5, 0.5, 0], ["Mn", "2s", 0.5, 0, 0.2534], ["Ni", "1h", 0.5, 0.5, 0.5]], "relaxed_in": "r²SCAN", "starting_structure": "a calculated one from the Alexandria database"}, "values": {"magnetic_order": "ferrimagnetic", "kind_of_order_is_decided_in_this_method": true, "net_moment_μB_per_formula_unit": 1.23, "magnetisation_T": 0.14, "site_moments_μB": {"V1": 1.95, "V2": 1.71, "V3": 1.82, "Mn1": -2.7, "Mn2": -2.65, "Ni": 0.37}, "spin_polarisation_at_fermi_level_percent": -5, "list_of_orders": [{"order": "the ground state's order (spins opposed in all of the Mn2–V2 pairs at 2.54 Å, all of the Mn1–V1 pairs at 2.57 Å and none of the Ni–Ni pairs at 3.00 Å)", "energy_meV_per_magnetic_atom": 0}, {"order": "spins opposed in all of the Mn2–V2 pairs at 2.54 Å, half of the Mn1–V1 pairs at 2.57 Å and none of the Ni–Ni pairs at 3.00 Å (0.8 to 1.2 μB on V, 1.3 μB on Mn and 0.6 μB on Ni)", "energy_meV_per_magnetic_atom": 187}, {"order": "spins opposed in all of the Ni–Ni pairs at 3.00 Å (no moment on V, no moment on Mn and 0.7 μB on Ni)", "energy_meV_per_magnetic_atom": 198}]}, "ground_state": {"method": "r²SCAN", "program": "dft", "energy_above_hull_meV_per_atom": 56}, "notes_on_the_results": {"notes": ["By their coarse meshes of k-points, the list's energies can be several meV off.", "The polarisation is averaged over about 0.1 eV, and is negative since it favours the minority spin.", "Spins are opposed in all of the Mn2–V2 pairs at 2.54 Å and in all of the Mn1–V1 pairs at 2.57 Å.", "This is the lowest state found from 59 collinear starts. The list's distances and energies, per V or Mn atom, are from rougher runs with fewer k-points, on the structure relaxed from parallel spins. Some spins of a parallel start turned over by themselves, so there is no relaxed parallel state to compare with. The list leaves out the state without moments, which lies at +206."]}}